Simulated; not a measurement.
{"formula": "Rb2Pu3ZrO12", "space_group": "Cm", "property": "magnetic ground state among collinear orders", "method": {"name": "r²SCAN", "program": "dft", "known_error": "On compounds of Ce, Yb and the actinides in our tests, it told rightly whether a magnet has a net moment or is an antiferromagnet in 29 of 41, and gave moments to 30 of 43 that have no magnetic order."}, "notes": ["The moments are spins alone, and a site's is that within a sphere whose radius is about 0.4 of its atom's shortest bond.", "A label such as Pu1 counts that element's sites, in the structure's order.", "The values with spin–orbit coupling rest on a further run, with no atom moved and the spins started along c. All the others leave it out. A small change in an actinide's spin doesn't show that the coupling matters little.", "A partly filled 5f shell has several states in r²SCAN, and a calculation can end in one that is up to 0.1 eV per atom above the lowest, with another gap and another ranking of the magnetic orders. An order of the 5f electrons can distort a crystal far more here than it really does: in our tests it strained a cubic one by 3.5%.", "The moments on plutonium are the spins alone, without the orbital moment, which opposes the spin and is usually as large or larger. The real moments on plutonium, and their order, may be quite different, or they may vanish.", "r²SCAN puts the filled 5f levels of plutonium too high and the empty ones too low, so the real gap may be much wider than r²SCAN's, as it was by 1.5 to 2 eV in our tests of three dioxides.", "With spin–orbit coupling a gap in r²SCAN is usually too narrow, so it needn't be nearer the real one than the gap without."], "caution": "Some of these results are doubtful; see the notes after them.", "values": {"magnetic_order": "ferromagnetic", "kind_of_order_is_decided_in_this_method": false, "net_moment_μB_per_formula_unit": 6.0, "magnetisation_T": 0.22, "site_moments_μB": {"Pu1": 2.04, "Pu2": 2.0, "O7": -0.11, "O6": -0.11, "O4": -0.14, "O1": -0.14, "O5": -0.11, "O8": -0.11, "O3": -0.08, "O2": -0.08}, "with_spin_orbit": {"sizes_of_spin_moments_μB": {"Pu": 1.84}, "net_spin_moment_μB_per_formula_unit": 5.64}, "without_it_on_the_same_k_points": {"sizes_of_spin_moments_μB": {"Pu": 2.01}, "net_spin_moment_μB_per_formula_unit": 6.0}, "list_of_orders": [{"order": "spins opposed in none of the Pu–Pu pairs at 3.90 Å, all at 6.52 Å and none at 6.75 Å", "energy_meV_per_magnetic_atom": -0.2}, {"order": "parallel spins", "energy_meV_per_magnetic_atom": 0}, {"order": "spins opposed in 1/3 of the Pu–Pu pairs at 3.90 Å, 1/3 at 6.52 Å and 2/3 at 6.75 Å", "energy_meV_per_magnetic_atom": 9.6}, {"order": "spins opposed in 2/3 of the Pu–Pu pairs at 3.90 Å, 1/3 at 6.52 Å and 2/3 at 6.75 Å", "energy_meV_per_magnetic_atom": 13.9}]}, "structure": {"cell": {"a": 13.041, "b": 7.817, "c": 7.619, "beta": 123.36}, "sites": [["Rb", "2a", 0, 0, 0], ["Rb", "2a", 0.2947, 0, 0.842], ["Pu", "2a", 0.644, 0, 0.9233], ["Pu", "4b", 0.3939, 0.25, 0.4231], ["Zr", "2a", 0.6441, 0, 0.4235], ["O", "2a", 0.3254, 0, 0.3484], ["O", "2a", 0.5783, 0, 0.1101], ["O", "2a", 0.7098, 0, 0.7366], ["O", "2a", 0.9622, 0, 0.4987], ["O", "4b", 0.0142, 0.3084, 0.3571], ["O", "4b", 0.0163, 0.3124, 0.7467], ["O", "4b", 0.271, 0.3118, 0.0998], ["O", "4b", 0.2735, 0.3081, 0.4892]], "relaxed_in": "r²SCAN", "starting_structure": "a calculated one from the Alexandria database"}, "ground_state": {"method": "r²SCAN", "program": "dft", "energy_above_hull_meV_per_atom": 124}, "notes_on_the_results": {"notes": ["By their coarse meshes of k-points, the list's energies can be several meV off.", "The crystal's relaxation began in space group R-3m with 18 atoms in the primitive cell, and didn't keep that symmetry.", "The magnetic order is undecided, since an order that lay near or below parallel spins in rougher runs has no final run on this structure. The values are for the lowest that has one.", "This is the lowest state found from eight collinear starts. The list's distances and energies, per Pu, are from rougher runs with fewer k-points, on the structure to which parallel spins first relaxed. With the two compared states relaxed and with the full k-points, the best other state (spins opposed in 1/3 of the pairs at 3.90 Å, 1/3 at 6.52 Å and 2/3 at 6.75 Å) lies 8.7 meV per Pu higher. The list leaves out further states, from +15.9 up.", "Parallel spins gain 11.4 meV per Pu by a distortion that changes the crystal's symmetry, to which an opposed order led. Much of that gain may come from another filling of the f orbitals, and not from the atoms' moves.", "Another order, which lay 0.2 meV per Pu below parallel spins in the rougher runs, has no final run on this state's structure. So their lead may be smaller."]}}